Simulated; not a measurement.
{"formula": "Cu3POSe3", "space_group": "Cm", "property": "elastic stiffness", "method": {"name": "r²SCAN, from the stresses under strains of about 1% with the atoms relaxed, at 0 K", "program": "dft", "known_error": "In our tests of r²SCAN on semiconductors and insulators without moments, the bulk modulus was typically 6% from the measured one (167 crystals), and the shear modulus 4%, mostly too high (57)."}, "notes": ["The constants are the independent ones, in Voigt's notation, with x along a and y in the plane of a and b.", "The first three moduli are a polycrystal's, as Hill's means of Reuss's and Voigt's bounds, and they give the sound speeds and the Debye temperature. The hydrostatic bulk modulus is a single crystal's, in the limit of zero pressure. The minimum conductivity is Cahill's estimate of what vibrations alone would carry in the same solid fully disordered, at high temperature, and isn't the crystal's.", "An elastically stable crystal can still have unstable vibrations.", "The remaining notes are on the crystal's structure and ground state.", "r²SCAN binds monovalent Cu in oxides too weakly against divalent Cu and the metal, by about 0.1 eV for each Cu atom in our test against measurement. So it makes Cu₂O unstable against CuO and Cu, though the real one is stable.", "r²SCAN puts Cu's and Ag's filled d levels too high, so such a compound's gap is typically 0.6 to 1.1 eV too narrow, and can close."], "structure": {"cell": {"a": 8.215, "b": 7.454, "c": 6.353, "beta": 129.07}, "sites": [["Cu", "2a", 0, 0, 0], ["Cu", "4b", 0.1694, 0.282, 0.5932], ["P", "2a", 0.6441, 0, 0.1264], ["O", "2a", 0.5835, 0, 0.31], ["Se", "2a", 0.9981, 0, 0.364], ["Se", "4b", 0.0346, 0.264, 0.8372]], "relaxed_in": "r²SCAN", "starting_structure": "a calculated one from the Open Quantum Materials Database"}, "values": {"bulk_modulus_GPa": 51.9, "shear_modulus_GPa": 22.5, "young_modulus_GPa": 58.9, "poisson_ratio": 0.31, "elastically_stable": true, "elastic_constants_GPa": {"C11": 74.1, "C12": 31.8, "C13": 35.9, "C22": 118, "C23": 44.7, "C33": 74.0, "C44": 34.1, "C55": 29.7, "C66": 12.4, "C15": -7.0, "C25": -13.9, "C35": -9.4, "C46": -8.7}, "density_g_per_cm3": 5.22, "hydrostatic_bulk_modulus_GPa": 49.2, "bulk_modulus_bounds_GPa": [49.2, 54.6], "shear_modulus_bounds_GPa": [19.4, 25.5], "universal_anisotropy_index": 1.7, "bulk_over_shear_modulus": 2.31, "young_moduli_along_x_y_z_GPa": [55.5, 87.6, 48.1], "linear_compressibilities_along_x_y_z_per_TPa": [8.65, 3.94, 7.74], "longitudinal_sound_speed_km_per_s": 3.96, "transverse_sound_speed_km_per_s": 2.08, "mean_sound_speed_km_per_s": 2.32, "debye_temperature_K": 260, "minimum_lattice_thermal_conductivity_W_per_m_K": 0.64}, "ground_state": {"method": "r²SCAN", "program": "dft", "energy_above_hull_meV_per_atom": 122, "magnetic_order": "none"}, "run_times": {"this_property": ["r²SCAN relaxation in a fixed cell for the elastic constants, 9 runs (8 atoms, 360 k-points): from 36 s to 72 s (both of those: 5 steps) on 16 vCPUs (AMD EPYC), summing to 7.6 min."]}}